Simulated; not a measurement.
{"material": "amorphous SiO₂/largely crystalline HfO₂ with an oxide layer of 75% Y and 25% Gd", "family": "dipole layers between amorphous silica and largely crystalline hafnia", "design": {"dopant": "Y", "codopant": "Gd", "share": 25}, "added_cations_1e14_per_cm2": {"Gd": 1.81, "Y": 5.44}, "method": "Learned potentials made this structure. NEP89 quenched the two films, and PET-MAD relaxed them, and then, with every mass set to 25 u, melted the middle of the stack at 5000 K, held it at 3200 K for 4.5 ps, cooled it to 1400 K in 9 ps and then to 100 K, and relaxed it. r²SCAN in VASP at 420 eV (PAW, Γ point, dipole correction) then relaxed it for up to 12 steps, towards 0.12 eV/Å. Atoms tagged 0 stayed where the potentials put them, and those tagged 2 moved as one body. A threshold shift is the vacuum step of a blank, which is the same stack with a layer of HfO₂, less this stack's. The learned potential is poor for open 4f shells, so it melted Y in place of Gd, and only the DFT relaxation tells the two apart. There Gd is trivalent, with its 4f electrons held in the core, so their levels are left out of the gap. Our DFT code has no PAW file of Eu, Gd or Yb with 4f in the core, so VASP calculated these cells. The undoped ones are our DFT code's.", "check_against_measurements": "This method missed its check: for six elements, differences between mean shifts were 0.32 V off, where 0.25 was allowed and predicting no change gives 0.44. That supports a large change's direction, and not its size. The other quantities are unchecked. Measured with Gd alone, in other stacks: about −0.35 V from a cap of unknown dose, though +0.11 V without the gate's silicon overlayer (Caraveo-Frescas et al., Applied Physics Letters, 2012). Measured with Y alone, in other stacks: −0.14 V for 0.1 nm of its oxide, and −0.22 V for 0.7 nm (Zheng et al., IEEE Transactions on Electron Devices, 2022).", "limits": "There is no silicon channel, gate metal or fixed charge, and the layer was put at the interface by hand. The potentials have no explicit long-range electrostatics. PET-MAD's energies favour large dipoles more than r²SCAN's do, so it probably exaggerates differences between layers. The slab's free faces can set its gap. The melt's height is fixed by an assumed volume for each oxide, which the added thickness mostly repeats.", "note": "This is one small glass. Its step scatters from glass to glass by 0.6 to 1.2 V, depending on the layer, so only the mean of many is a prediction. A state's shares are of its weight inside VASP's PAW spheres, and another division would give other shares.", "zero_of_the_shifts": "The blank only adds HfO₂ to HfO₂, which should shift nothing, yet its vacuum step lies 0.26 ± 0.05 V from that of the stack with no layer, for an unknown cause. So the zero of these shifts is unsure by about that much, and those from the blank were mostly more negative than the measured ones.", "threshold_shift_of_all_cells_V": {"mean": -0.417, "standard_error": 0.066, "cells": 128, "mean_from_the_stack_with_no_layer": -0.152}, "r2SCAN": {"vacuum_step_hafnia_less_silica_eV": -1.903, "slab_gap_eV": 3.544, "highest_filled_state_shares": {"O": 0.88, "Si": 0.0, "Hf": 0.06, "Y": 0.06, "Gd": 0.0}, "lowest_empty_state_shares": {"O": 0.15, "Si": 0.0, "Hf": 0.85, "Y": 0.0, "Gd": 0.0}, "threshold_shift_V": 0.533, "largest_force_left_eV_per_angstrom": 1.062, "dopants": {"Gd": {"effective_coordination_number": 4.97, "oxygen_bond_angstrom": 2.29, "share_of_its_oxygens_on_Si": 0.36, "share_of_its_oxygens_on_Hf": 0.64}, "Y": {"effective_coordination_number": 5.2, "oxygen_bond_angstrom": 2.242, "share_of_its_oxygens_on_Si": 0.52, "share_of_its_oxygens_on_Hf": 0.57}}, "Si_O_Si_bridges": 41, "oxygens_on_one_Si": 14, "O_O_bonds": 0}, "structure_from_the_learned_potentials": {"cell_angstrom": [10.5, 10.5, 29.0], "elements": "O O Si O O O O Si Si O O Si O O O Si O O Si Si Si O O Si O O O Si O O Si Si O O O O O Si Si O O O Si Si O O Si O O Si O O O O O O O O O Si O Si Si O O O O Si Si O O Si Hf O O O Hf Hf O O O Hf O Hf O Hf Hf O O Hf Hf O O O O Hf O O O O Hf Hf O Hf Hf O O O O O O O O O Hf Hf Hf Hf O O O O O Hf O O Hf O O O O Hf O O O Hf Hf O O O Hf O O O Y O O O Y O Y O O Y O O Y O O Gd Gd O O Y", "tags": "10001011101011000110110111110011001110110101000100010101111001010000100011221212111121222222212221121212211211221112122212211111111212221122122111111111111111111111", "positions_angstrom": [[9.61, 4.172, 11.771], [0.514, 7.755, 8.027], [7.578, 5.099, 6.066], [5.448, 2.96, 7.42], [9.837, 1.764, 10.935], [6.96, 9.418, 5.849], [7.809, 10.346, 10.446], [8.739, 5.088, 10.682], [3.419, 0.09, 9.521], [1.35, 4.02, 5.481], [1.294, 10.484, 13.086], [0.034, 3.964, 6.466], [7.974, 6.13, 11.663], [5.437, 0.678, 17.64], [3.249, 5.728, 5.712], [6.077, 6.374, 8.319], [7.47, 6.648, 5.492], [9.668, 5.906, 9.627], [0.764, 1.062, 14.188], [3.808, 7.034, 6.476], [9.643, 2.632, 12.276], [6.208, 1.797, 10.535], [5.039, 7.69, 5.647], [10.445, 6.936, 16.25], [10.44, 9.838, 10.754], [8.42, 2.001, 13.053], [7.431, 4.362, 14.247], [6.142, 3.436, 10.514], [6.71, 7.757, 7.753], [0.316, 5.029, 7.657], [6.385, 0.349, 9.785], [1.345, 9.804, 11.589], [4.504, 6.445, 7.85], [2.979, 3.756, 7.553], [10.322, 6.502, 17.809], [2.531, 0.189, 10.875], [2.548, 9.273, 16.396], [4.164, 3.02, 8.377], [9.328, 9.349, 14.962], [7.704, 9.37, 15.401], [4.05, 3.232, 5.229], [1.699, 6.24, 9.84], [5.555, 2.891, 5.814], [9.35, 0.406, 10.217], [9.461, 0.794, 8.66], [3.743, 1.508, 8.785], [9.966, 0.881, 7.13], [3.583, 6.483, 11.711], [0.534, 10.145, 6.818], [2.902, 4.169, 5.961], [2.411, 9.718, 8.557], [4.785, 3.8, 9.658], [6.595, 4.036, 5.301], [5.811, 3.909, 12.029], [0.008, 2.388, 6.854], [9.575, 5.921, 15.32], [9.973, 0.339, 14.906], [1.242, 5.826, 12.606], [1.704, 8.253, 11.642], [0.559, 6.25, 8.668], [9.084, 4.483, 5.9], [6.281, 9.16, 14.496], [1.488, 8.949, 7.471], [4.939, 10.056, 9.955], [8.576, 0.774, 6.32], [6.12, 1.372, 5.638], [6.996, 5.216, 7.601], [7.029, 0.372, 6.575], [2.024, 6.658, 11.439], [2.605, 8.134, 6.585], [6.599, 0.377, 8.199], [6.583, 7.89, 6.128], [1.341, 2.391, 17.324], [2.986, 2.188, 20.152], [6.433, 5.646, 23.763], [1.514, 0.398, 21.957], [4.185, 3.806, 19.615], [2.625, 9.144, 22.239], [8.172, 3.968, 18.102], [9.291, 3.896, 21.759], [7.612, 4.017, 10.072], [1.492, 5.466, 18.619], [2.897, 0.852, 17.913], [9.361, 4.026, 19.741], [3.991, 2.148, 23.727], [1.708, 9.611, 18.174], [0.039, 0.394, 23.344], [4.044, 0.398, 21.763], [9.24, 2.147, 23.718], [2.628, 2.147, 22.248], [7.875, 5.645, 22.235], [9.238, 5.65, 23.714], [6.435, 9.14, 23.764], [0.122, 3.502, 16.097], [1.182, 2.146, 23.771], [5.29, 0.392, 23.348], [4.042, 3.894, 21.764], [0.366, 0.798, 18.224], [1.453, 6.539, 15.839], [6.761, 3.893, 21.956], [4.16, 7.402, 19.578], [5.288, 7.392, 23.341], [2.534, 7.303, 18.269], [5.289, 3.893, 23.349], [7.877, 2.144, 22.241], [8.049, 5.629, 20.093], [5.286, 5.665, 19.879], [1.512, 3.895, 21.958], [3.642, 5.441, 15.007], [5.23, 9.155, 19.459], [9.289, 7.394, 21.752], [6.761, 0.394, 21.954], [0.046, 8.972, 19.226], [7.006, 5.488, 16.414], [6.892, 2.101, 18.174], [0.036, 3.895, 23.347], [8.47, 4.097, 15.936], [2.625, 5.647, 22.241], [1.181, 5.648, 23.765], [9.293, 0.399, 21.756], [7.852, 7.402, 18.233], [4.039, 7.393, 21.757], [6.434, 2.142, 23.767], [4.234, 0.553, 19.54], [5.539, 2.126, 19.795], [8.422, 2.136, 19.989], [9.331, 0.205, 19.568], [5.519, 3.877, 18.01], [2.826, 5.5, 20.107], [2.771, 9.39, 19.918], [0.107, 5.724, 20.071], [0.036, 7.395, 23.339], [8.19, 9.126, 20.16], [1.508, 7.396, 21.947], [3.992, 9.143, 23.714], [7.875, 9.144, 22.233], [6.724, 5.699, 18.399], [7.195, 2.529, 16.175], [6.759, 7.394, 21.946], [1.183, 9.142, 23.764], [9.334, 7.382, 19.602], [9.24, 9.146, 23.709], [3.99, 5.648, 23.719], [0.496, 3.547, 18.783], [8.29, 6.588, 13.661], [0.44, 2.479, 13.356], [4.626, 2.416, 14.93], [9.41, 8.432, 13.674], [5.209, 4.223, 15.836], [1.828, 1.459, 15.376], [4.026, 0.506, 15.818], [10.078, 8.526, 16.203], [2.775, 3.937, 17.839], [5.594, 6.223, 11.865], [6.378, 7.798, 13.598], [5.793, 0.071, 13.912], [3.552, 7.357, 16.169], [8.007, 0.364, 18.112], [6.082, 6.343, 9.886], [1.577, 4.826, 14.407], [6.595, 9.129, 17.708], [5.164, 7.06, 17.771], [5.223, 8.918, 15.751], [6.428, 2.261, 13.559]]}, "structure_after_r2SCAN": {"cell_angstrom": [10.5, 10.5, 29.0], "elements": "O O Si O O O O Si Si O O Si O O O Si O O Si Si Si O O Si O O O Si O O Si Si O O O O O Si Si O O O Si Si O O Si O O Si O O O O O O O O O Si O Si Si O O O O Si Si O O Si Hf O O O Hf Hf O O O Hf O Hf O Hf Hf O O Hf Hf O O O O Hf O O O O Hf Hf O Hf Hf O O O O O O O O O Hf Hf Hf Hf O O O O O Hf O O Hf O O O O Hf O O O Hf Hf O O O Hf O O O Y O O O Y O Y O O Y O O Y O O Gd Gd O O Y", "tags": "10001011101011000110110111110011001110110101000100010101111001010000100011221212111121222222212221121212211211221112122212211111111212221122122111111111111111111111", "positions_angstrom": [[9.834, 4.206, 11.408], [0.514, 7.755, 8.027], [7.578, 5.099, 6.066], [5.448, 2.96, 7.42], [9.313, 1.658, 11.258], [6.96, 9.418, 5.849], [7.78, 10.19, 10.393], [8.763, 5.114, 10.524], [3.43, 0.093, 9.494], [1.35, 4.02, 5.481], [1.47, 10.473, 13.058], [0.034, 3.964, 6.466], [8.017, 6.091, 11.568], [5.564, 1.062, 17.341], [3.249, 5.728, 5.712], [6.077, 6.374, 8.319], [7.47, 6.648, 5.492], [9.618, 6.03, 9.507], [0.953, 1.197, 13.997], [3.808, 7.034, 6.476], [9.762, 2.855, 12.291], [6.297, 1.781, 10.46], [5.039, 7.69, 5.647], [10.548, 7.039, 15.914], [10.514, 9.971, 10.725], [8.765, 2.968, 13.598], [7.109, 4.854, 13.974], [6.198, 3.419, 10.383], [6.71, 7.757, 7.753], [0.316, 5.029, 7.657], [6.382, 0.295, 9.771], [1.423, 9.855, 11.534], [4.504, 6.445, 7.85], [2.979, 3.756, 7.553], [10.266, 6.706, 17.471], [2.565, 0.291, 10.841], [2.621, 9.6, 16.065], [4.164, 3.02, 8.377], [9.45, 9.572, 14.602], [7.842, 9.561, 15.106], [4.05, 3.232, 5.229], [1.699, 6.217, 9.818], [5.555, 2.891, 5.814], [9.271, 0.384, 10.232], [9.461, 0.794, 8.66], [3.743, 1.508, 8.785], [9.966, 0.881, 7.13], [3.569, 6.348, 11.695], [0.534, 10.145, 6.818], [2.902, 4.169, 5.961], [2.411, 9.718, 8.557], [4.795, 3.797, 9.632], [6.595, 4.036, 5.301], [5.874, 3.884, 11.888], [0.008, 2.388, 6.854], [9.778, 6.054, 14.874], [10.084, 0.57, 14.67], [1.13, 6.016, 12.531], [1.852, 8.319, 11.495], [0.559, 6.25, 8.668], [9.084, 4.483, 5.9], [6.395, 9.418, 14.214], [1.488, 8.949, 7.471], [4.93, 10.03, 9.941], [8.576, 0.774, 6.32], [6.12, 1.372, 5.638], [6.996, 5.216, 7.601], [7.029, 0.372, 6.575], [2.054, 6.696, 11.371], [2.605, 8.134, 6.585], [6.599, 0.377, 8.199], [6.583, 7.89, 6.128], [1.514, 2.722, 17.078], [3.115, 2.577, 19.752], [6.566, 6.035, 23.358], [1.647, 0.787, 21.552], [4.327, 4.201, 19.234], [2.758, 9.534, 21.834], [8.397, 4.206, 17.664], [9.424, 4.285, 21.354], [7.665, 4.007, 9.945], [1.621, 5.849, 18.189], [3.04, 1.166, 17.583], [9.522, 4.404, 19.331], [4.124, 2.537, 23.322], [1.854, 9.929, 17.877], [0.172, 0.784, 22.939], [4.177, 0.788, 21.358], [9.373, 2.536, 23.314], [2.761, 2.537, 21.843], [8.008, 6.034, 21.83], [9.371, 6.04, 23.31], [6.568, 9.53, 23.359], [0.317, 3.735, 15.789], [1.315, 2.535, 23.366], [5.423, 0.781, 22.943], [4.175, 4.284, 21.359], [0.535, 1.16, 17.973], [1.604, 6.531, 15.848], [6.894, 4.282, 21.551], [4.303, 7.716, 19.216], [5.422, 7.782, 22.937], [2.635, 7.74, 17.975], [5.422, 4.283, 22.944], [8.01, 2.534, 21.836], [8.197, 5.966, 19.69], [5.451, 6.031, 19.54], [1.645, 4.285, 21.553], [3.855, 5.863, 14.627], [5.312, 9.498, 19.111], [9.422, 7.784, 21.347], [6.894, 0.783, 21.549], [0.13, 9.309, 18.764], [7.321, 5.818, 16.104], [7.02, 2.498, 17.849], [0.17, 4.285, 22.942], [8.573, 4.268, 15.43], [2.758, 6.036, 21.836], [1.314, 6.037, 23.36], [9.426, 0.788, 21.352], [7.946, 7.775, 17.91], [4.172, 7.782, 21.352], [6.567, 2.531, 23.363], [4.371, 0.933, 19.192], [5.669, 2.513, 19.447], [8.544, 2.519, 19.632], [9.455, 0.59, 19.188], [5.711, 4.264, 17.675], [2.974, 5.879, 19.69], [2.875, 9.793, 19.613], [0.272, 6.121, 19.689], [0.169, 7.784, 22.934], [8.315, 9.52, 19.766], [1.641, 7.785, 21.542], [4.124, 9.532, 23.309], [8.008, 9.533, 21.828], [6.892, 6.053, 18.026], [7.218, 2.852, 15.813], [6.892, 7.784, 21.541], [1.316, 9.531, 23.359], [9.457, 7.741, 19.221], [9.374, 9.535, 23.304], [4.123, 6.037, 23.314], [0.699, 3.934, 18.47], [8.373, 6.933, 13.405], [0.728, 2.526, 13.011], [4.719, 2.762, 14.662], [9.442, 8.807, 13.221], [5.417, 4.654, 15.468], [1.983, 1.709, 15.149], [4.131, 0.842, 15.557], [10.244, 8.619, 15.704], [2.951, 4.304, 17.465], [5.609, 6.134, 11.922], [6.417, 8.039, 13.357], [6.021, 0.337, 13.572], [3.655, 7.704, 15.858], [8.162, 0.782, 17.73], [6.062, 6.293, 9.892], [1.852, 4.92, 14.191], [6.739, 9.526, 17.415], [5.262, 7.327, 17.393], [5.317, 9.289, 15.462], [6.556, 2.48, 13.46]]}, "run_times": ["melt and quench of 2 cells with the learned potential PET-MAD, 64 runs (164 atoms): 2,762 to 4,802 s each on 4 vCPUs (AMD EPYC, Intel Xeon).", "r²SCAN relaxation in VASP, 128 runs (164 atoms): 996 to 7,577 s each on 16 vCPUs (AMD EPYC, Intel Xeon).", "HSE06 single point in VASP, 4 runs (164 atoms): 1,537 to 2,194 s each on 16 vCPUs (AMD EPYC, Intel Xeon)."]}